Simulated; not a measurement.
{"reaction": "Sb(NHtBu)3 → Sb(NH2)(NHtBu)2 + Me2C=CH2", "what": "Loss of an alkene from NHtBu in tris(tert-butylamido)antimony, in the gas", "ligands": {"NHtBu": "tert-butylamido", "NH2": "amido"}, "about": "Each species is calculated as one uncharged molecule in vacuum, in its lowest form found, whatever its form in a real solid, liquid or vapour. Molecules are chosen to fill series, and some have never been made.", "series": ["Loss of an alkene from NHtBu in M(NHtBu)3, in the gas", "Loss of an alkene from X in SbX3, in the gas"], "method": {"program": "The DFT code, in Gaussian basis sets, with all electrons and scalar relativity (X2C).", "structures": "Shapes, conformers and spins were searched with the learned potential OrbMol-v2. The lowest few of each spin were then relaxed in PBE0-D3(BJ), which also gave the harmonic vibrations. That used x2c-TZVPPall on C and H, and the energies' basis on other atoms.", "energies": "Single points on those structures, each with a search for lower electronic states, in x2c-TZVPPall (quadruple zeta from K on) with added diffuse functions, and with no counterpoise correction. Open shells are unrestricted, and so is a singlet where that lowers it. Each species has the spin that is lowest in ωB97M-V, which is the main method. ωB97M(2) is a double hybrid.", "CCSD(T)": "On restricted Hartree–Fock orbitals, in x2c-TZVPPall, plus MP2's change on going to x2c-QZVPPall with added diffuse functions. Hf to Hg instead have cc-pwCVTZ-PP and cc-pwCVQZ-PP, with core potentials. The valence is correlated, with any shells just under it, and the rest is frozen. It isn't extrapolated to a complete basis.", "thermal_terms": "An ideal gas at 1 bar, of rigid rotors with PBE0-D3(BJ)'s unscaled harmonic vibrations. The entropy of modes under about 100 cm⁻¹ is damped by Grimme's formula. Only one conformer counts, so entropies and free energies of floppy molecules are rough. All the methods share these terms, and the spin–orbit shift.", "charges_and_bond_orders": "Intrinsic charges and spin populations come from the DFT code's own form of intrinsic atomic orbitals, and bond orders are Wiberg–Mayer indices in similar orbitals.", "spin_orbit_coupling": "Its shift is that of self-consistent two-component PBE0, in a triple-zeta basis with spin–orbit core potentials on heavy atoms. A light degenerate radical has its first-order lowering instead, and a free F, Cl or Br atom has its hydride's shift plus that lowering (an atom's from the DFT code's built-in PBE atom)."}, "check_against_measurements": "This kind of step is unchecked, as the check had no such case. On 16 measured enthalpies of reductive elimination (of H2, CH4, SiH4 or a halogen, mostly from groups 13 and 14), ωB97M-V is off by a mean of 11 kJ/mol (3.7%), and passes the marks that were set beforehand.", "check_of_the_search": "Of 139 random reactions that were searched again, with 2.5 times the effort and other random starts, 0 of 263 species and 2 of 32 saddles came out over 4 kJ/mol lower. The largest fall in a barrier was 41 kJ/mol (13%). The reaction enthalpies moved by a mean of 0.1 kJ/mol (0.04%). That leaves out 1 whose repeat hadn't ended.", "products_less_reactants": {"enthalpy_at_298_K_kJ_per_mol": {"ωB97M-V": 62.4, "PBE0-D3(BJ)": 66.8, "r²SCAN-D4": 58.6, "ωB97M(2)": 65.8, "CCSD(T)": 62.5}, "agreement": "The 5 values agree on its sign. They span 8 kJ/mol, or 13% of ωB97M-V's.", "its_parts_kJ_per_mol": {"ωB97M-V electronic energy": 71.4, "spin–orbit shift": -0.1, "PBE0-D3(BJ) zero-point energy": -11.1, "heating to 298 K": 2.1}, "PBE0-D3(BJ)_entropy_at_298_K_J_per_mol_K": 193, "ωB97M-V_Gibbs_energy_at_1_bar_kJ_per_mol": {"298 K": 5, "500 K": -37, "700 K": -78}, "D3(BJ)_dispersion's_part_of_PBE0's_value_kJ_per_mol": 21.4}, "barrier": {"path": "One step, in the reactant's spin, in which a hydrogen moves from the alkyl group's second carbon to the ligand's donor atom, whose bond to that group breaks. No other mechanism was searched, and one may be faster.", "search": "It's the lowest found in 48 tries with the learned potential OrbMol-v2, refined in PBE0-D3(BJ). Only the potential's own saddle, which lies close by, was followed downhill to both sides.", "check_against_measurements": "This kind of step is unchecked, as the check had no such case. A check on 9 measured activation energies (of β-hydride elimination from alkyls of B, Al and Ga, and of the decay of SiH4, Si2H6 and GeH4) missed its marks, as only 5 gave a saddle in PBE0. With ωB97M-V added for such saddles, 9 of the same cases give one, and ωB97M-V is off by a mean of 10 kJ/mol (6.3%), and most on Si2H6, whose saddle lies under its products. Its changes between like molecules are 83% off, and too few are clear for a verdict.", "from_the_separate_reactants_to_the_saddle_without_tunnelling": {"enthalpy_at_298_K_kJ_per_mol": {"ωB97M-V": 271.7, "PBE0-D3(BJ)": 262.2, "r²SCAN-D4": 258.0, "ωB97M(2)": 275.0, "CCSD(T)": 273.7}, "agreement": "The 5 values agree on its sign. They span 17 kJ/mol, or 6% of ωB97M-V's.", "its_parts_kJ_per_mol": {"ωB97M-V electronic energy": 287.6, "spin–orbit shift": 0.0, "PBE0-D3(BJ) zero-point energy": -15.7, "heating to 298 K": -0.2}, "PBE0-D3(BJ)_entropy_at_298_K_J_per_mol_K": -2, "ωB97M-V_Gibbs_energy_at_1_bar_kJ_per_mol": {"298 K": 272, "500 K": 273, "700 K": 274}, "D3(BJ)_dispersion's_part_of_PBE0's_value_kJ_per_mol": -3.0}, "saddle_in_PBE0-D3(BJ)": {"imaginary_wavenumber_cm⁻¹": 913, "breaking": [{"bond": "C–H", "length_Å": 1.714, "order": 0.28}, {"bond": "N–C", "length_Å": 1.574, "order": 0.83}], "forming": [{"bond": "N–H", "length_Å": 1.129, "order": 0.6}], "moving_hydrogen's_intrinsic_charge_e": 0.28, "centre's_intrinsic_charge_e": 1.11, "atoms_Å": "Sb 0.000 0.000 0.000; C 2.306 -0.814 -2.128; C 1.906 -2.036 -1.314; C 3.004 -2.351 -0.296; C 1.712 -3.230 -2.245; N 0.635 -1.776 -0.651; H 3.228 -1.009 -2.679; H 2.496 0.050 -1.483; H 1.527 -0.551 -2.846; H 3.155 -1.502 0.373; H 2.723 -3.217 0.308; H 3.952 -2.578 -0.791; H 1.381 -4.103 -1.680; H 0.952 -3.006 -2.996; H 2.644 -3.488 -2.753; H 0.272 -2.564 -0.127; C -3.954 -1.611 1.077; C -2.669 -1.899 0.321; C -2.120 -3.277 0.588; C -2.787 -1.480 -1.135; N -1.542 -1.060 1.030; H -3.860 -1.919 2.120; H -4.770 -2.184 0.634; H -4.228 -0.552 1.042; H -1.205 -2.073 1.395; H -2.832 -3.941 1.078; H -1.713 -3.758 -0.305; H -3.577 -2.066 -1.606; H -3.040 -0.420 -1.254; H -1.860 -1.688 -1.672; H -1.914 -0.468 1.772; C 2.461 1.097 3.445; C 1.245 1.290 2.545; C -0.015 1.389 3.408; C 1.412 2.572 1.738; N 1.188 0.156 1.626; H 2.564 1.927 4.147; H 2.367 0.176 4.026; H 3.370 1.031 2.845; H -0.894 1.576 2.783; H 0.056 2.205 4.131; H -0.178 0.460 3.957; H 0.553 2.751 1.086; H 2.307 2.517 1.116; H 1.502 3.433 2.403; H 1.309 -0.729 2.103"}}, "rates": {"method": "Transition-state theory for this one path, with no tunnelling or recrossing. It's capped where the step or its reverse would outrun the collisions of hard spheres 5 Å across. It's the forward rate alone, in the high-pressure limit, so a small molecule at a reactor's pressure can be far slower, and a surface far faster. The rates aren't checked against measurements, and an error of 10 kJ/mol changes one 8-fold at 300 °C. The methods share their entropies, whose error can be tenfold too, and isn't in the spread.", "200 °C": {"log10_of_the_rate_per_s": {"ωB97M-V": -17.1, "PBE0-D3(BJ)": -16.1, "r²SCAN-D4": -15.6, "ωB97M(2)": -17.5, "CCSD(T)": -17.3}, "spread_across_methods_in_powers_of_ten": 1.9, "in_ωB97M-V": {"set_by": "the saddle", "ΔH_kJ_per_mol": 272, "log10_of_the_prefactor_of_exp(−ΔH/RT)_per_s": 12.9}}, "300 °C": {"log10_of_the_rate_per_s": {"ωB97M-V": -11.8, "PBE0-D3(BJ)": -11.0, "r²SCAN-D4": -10.6, "ωB97M(2)": -12.1, "CCSD(T)": -12.0}, "spread_across_methods_in_powers_of_ten": 1.6, "in_ωB97M-V": {"set_by": "the saddle", "ΔH_kJ_per_mol": 272, "log10_of_the_prefactor_of_exp(−ΔH/RT)_per_s": 12.9}}, "400 °C": {"log10_of_the_rate_per_s": {"ωB97M-V": -8.1, "PBE0-D3(BJ)": -7.4, "r²SCAN-D4": -7.0, "ωB97M(2)": -8.4, "CCSD(T)": -8.2}, "spread_across_methods_in_powers_of_ten": 1.3, "in_ωB97M-V": {"set_by": "the saddle", "ΔH_kJ_per_mol": 271, "log10_of_the_prefactor_of_exp(−ΔH/RT)_per_s": 13.0}}}, "species": [{"species": "Sb(NHtBu)3", "name": "tris(tert-butylamido)antimony", "formula": "C12H30N3Sb", "spin": "singlet", "starts_relaxed": {"by the learned potential": 48, "by DFT, until clearly higher": 2}, "in_PBE0-D3(BJ)": {"bonds_to_the_centre": [{"ligand": "NHtBu", "count": 1, "distances_Å": {"Sb–N": 2.01}, "bond_order": 0.87, "relaxed_force_constant_N_per_m": 270, "ligand's_intrinsic_charge_e": -0.36}, {"ligand": "NHtBu", "count": 1, "distances_Å": {"Sb–N": 2.051}, "bond_order": 0.82, "relaxed_force_constant_N_per_m": 233, "ligand's_intrinsic_charge_e": -0.37}, {"ligand": "NHtBu", "count": 1, "distances_Å": {"Sb–N": 2.036}, "bond_order": 0.83, "relaxed_force_constant_N_per_m": 240, "ligand's_intrinsic_charge_e": -0.37}], "angles_degrees": {"N–Sb–N": [89, 94, 98]}, "centre's_charge_e": {"intrinsic": 1.1, "Bader": 1.61}, "dipole_moment_D": 1.16, "highest_filled_level_eV": -6.1, "orbital_gap_eV": 5.81, "zero_point_energy_kJ_per_mol": 1085.5, "entropy_at_298_K_J_per_mol_K": 649, "strongest_harmonic_infrared_bands_[cm⁻¹,km/mol]": [[1248, 222], [1257, 135], [3033, 127], [3115, 237], [3132, 138]], "atoms_Å": "Sb 0.000 0.000 0.000; C 2.478 -0.811 -2.041; C 2.276 -1.882 -0.978; C 3.375 -1.762 0.079; C 2.345 -3.261 -1.631; N 0.951 -1.727 -0.392; H 3.433 -0.955 -2.550; H 2.492 0.189 -1.597; H 1.681 -0.849 -2.786; H 3.330 -0.783 0.561; H 3.246 -2.527 0.849; H 4.367 -1.893 -0.361; H 2.167 -4.043 -0.889; H 1.582 -3.351 -2.406; H 3.326 -3.437 -2.078; H 0.757 -2.397 0.342; C -3.310 -2.289 1.737; C -2.686 -1.331 0.726; C -2.629 -2.003 -0.639; C -3.538 -0.062 0.640; N -1.320 -1.049 1.168; H -2.723 -3.206 1.799; H -4.335 -2.545 1.457; H -3.337 -1.834 2.731; H -2.215 -1.330 -1.397; H -1.998 -2.892 -0.604; H -3.629 -2.290 -0.968; H -4.562 -0.285 0.330; H -3.580 0.437 1.612; H -3.112 0.639 -0.083; H -1.336 -0.616 2.085; C 2.195 2.032 3.206; C 1.003 1.878 2.266; C -0.293 1.947 3.078; C 1.021 3.008 1.245; N 1.152 0.606 1.566; H 2.147 2.977 3.751; H 2.212 1.222 3.941; H 3.128 1.999 2.641; H -1.164 1.864 2.423; H -0.375 2.889 3.627; H -0.334 1.131 3.804; H 0.169 2.943 0.562; H 1.936 2.970 0.652; H 0.968 3.978 1.744; H 1.332 -0.156 2.210"}}, {"species": "Sb(NH2)(NHtBu)2", "name": "amidobis(tert-butylamido)antimony", "formula": "C8H22N3Sb", "spin": "singlet", "starts_relaxed": {"by the learned potential": 40, "by DFT, until clearly higher": 2}, "in_PBE0-D3(BJ)": {"bonds_to_the_centre": [{"ligand": "NH2", "count": 1, "distances_Å": {"Sb–N": 2.031}, "bond_order": 0.87, "relaxed_force_constant_N_per_m": 246, "ligand's_intrinsic_charge_e": -0.38}, {"ligand": "NHtBu", "count": 2, "distances_Å": {"Sb–N": 2.035}, "bond_order": 0.84, "relaxed_force_constant_N_per_m": 247, "ligand's_intrinsic_charge_e": -0.36}], "angles_degrees": {"N–Sb–N": [90, 91, 95]}, "centre's_charge_e": {"intrinsic": 1.1, "Bader": 1.57}, "dipole_moment_D": 1.13, "highest_filled_level_eV": -5.81, "orbital_gap_eV": 5.48, "zero_point_energy_kJ_per_mol": 791.1, "entropy_at_298_K_J_per_mol_K": 553, "strongest_harmonic_infrared_bands_[cm⁻¹,km/mol]": [[584, 120], [1253, 170], [3110, 138], [3118, 113], [3134, 104]], "atoms_Å": "Sb 0.000 0.000 0.000; N -1.800 0.675 -0.654; H -2.576 0.328 -0.105; H -1.814 1.689 -0.611; C 2.161 -0.372 -3.782; C 1.791 -0.802 -2.365; C 1.376 -2.275 -2.378; C 2.996 -0.620 -1.452; N 0.719 0.076 -1.903; H 1.303 -0.478 -4.451; H 2.975 -0.983 -4.178; H 2.469 0.675 -3.790; H 2.177 -2.915 -2.755; H 0.499 -2.419 -3.013; H 1.121 -2.613 -1.370; H 3.836 -1.228 -1.792; H 2.768 -0.925 -0.426; H 3.308 0.426 -1.433; H -0.082 0.038 -2.524; C 1.694 3.702 1.606; C 1.344 2.219 1.676; C 2.604 1.417 2.010; C 0.296 1.998 2.760; N 0.768 1.839 0.390; H 2.115 4.050 2.552; H 0.804 4.291 1.378; H 2.433 3.885 0.822; H 3.357 1.547 1.230; H 2.373 0.350 2.081; H 3.040 1.730 2.962; H 0.030 0.940 2.842; H -0.610 2.562 2.534; H 0.673 2.316 3.734; H 1.368 2.091 -0.388"}}, {"species": "Me2C=CH2", "name": "isobutene", "formula": "C4H8", "smiles": "C=C(C)C", "spin": "singlet"}], "run_times": ["search over shapes, conformers and spins, with the learned potential OrbMol-v2, 3 runs (12 to 46 atoms): 18 to 698 s each on 4 vCPUs (AMD EPYC, Intel Xeon).", "PBE0-D3(BJ) relaxations and vibrations, in the DFT code, 2 runs (34 to 46 atoms): 424 to 763 s each on 16 vCPUs (AMD EPYC).", "single points in four functionals, with PBE0's charges and bond orders, in the DFT code, 3 runs (34 to 46 atoms): 321 to 522 s each on 16 vCPUs (AMD EPYC, Intel Xeon).", "PBE0-D3(BJ) relaxations and vibrations, in the DFT code (12 atoms): 16 s on 4 vCPUs (AMD EPYC).", "single points in four functionals, with PBE0's charges and bond orders, in the DFT code (12 atoms): 53 s on 4 vCPUs (AMD EPYC).", "PBE0 single points without and with spin–orbit coupling, in the DFT code, 3 runs (34 to 46 atoms): 27 to 46 s each on 16 vCPUs (AMD EPYC).", "CCSD(T) in a triple-zeta basis, and MP2 in a quadruple-zeta one, in the DFT code, 3 runs (34 to 46 atoms): 60 to 218 s each on one H200.", "PBE0 single points without and with spin–orbit coupling, in the DFT code (12 atoms): 4 s on 4 vCPUs (AMD EPYC).", "CCSD(T) in a triple-zeta basis, and MP2 in a quadruple-zeta one, in the DFT code (12 atoms): 16 s on 8 vCPUs (AMD EPYC).", "search for the saddle point, with the learned potential OrbMol-v2 (46 atoms): 1,845 s on 4 vCPUs (AMD EPYC).", "PBE0-D3(BJ) saddle search and vibrations, in the DFT code (46 atoms): 463 s on 16 vCPUs (AMD EPYC)."]}